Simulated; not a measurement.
{"formula": "Cs3Mn2InBr9", "space_group": "P-3m1", "property": "magnetic ordering temperature, exchange couplings and magnons", "method": {"name": "r²SCAN linear response, with a classical Monte Carlo", "program": "The DFT code and UppASD 6.0.2"}, "notes": ["The spins are turned slightly, with all the electrons free to relax, and the energy is mapped on E = −Σ J e·e over pairs of unit vectors, so a positive J favours parallel spins.", "The response leaves out the U with which the crystal was relaxed.", "The Curie–Weiss temperature is much rougher than an ordering temperature, and can have the wrong sign where couplings compete.", "A coupling's neighbours are the number of such pairs that an atom of its first site has, on average.", "The remaining notes are on the crystal's structure and ground state.", "r²SCAN+U+rVV10 can choose the wrong magnetic order, or give one to a crystal that really has none."], "caution": "Some of these results are doubtful; see the notes after them.", "structure": {"cell": {"a": 7.718, "c": 9.461}, "sites": [["Cs", "1a", 0, 0, 0], ["Cs", "2d", "1/3", "2/3", 0.3329], ["Mn", "2d", "1/3", "2/3", 0.8412], ["In", "1b", 0, 0, 0.5], ["Br", "3e", 0.5, 0, 0], ["Br", "6i", 0.1727, 0.8273, 0.6734]], "relaxed_in": "r²SCAN+U+rVV10 (U = 1.7 eV on Mn)", "starting_structure": "a calculated one from the Alexandria database"}, "values": {"neel_temperature_K": 131, "mean_field_temperature_K": 187, "curie_weiss_temperature_K": 42, "model_keeps_the_order": true, "magnon_bandwidth_meV": 31, "fastest_magnon_speed_km_per_s": 9.1, "mean_spins_with_what_they_induce_μB": {"Mn": 4.59}, "chief_couplings": [{"pair": "Mn–Mn", "distance_Å": 5.37, "neighbours": 3, "spins": "opposed", "J_meV": -6.1}, {"pair": "Mn–Mn", "distance_Å": 7.72, "neighbours": 6, "spins": "parallel", "J_meV": 0.8}, {"pair": "Mn–Mn", "distance_Å": 7.84, "neighbours": 3, "spins": "parallel", "J_meV": 8.7}, {"pair": "Mn–Mn", "distance_Å": 11.0, "neighbours": 3, "spins": "parallel", "J_meV": 1.7}, {"pair": "Mn–Mn", "distance_Å": 13.44, "neighbours": 6, "spins": "parallel", "J_meV": -0.43}, {"pair": "Mn–Mn", "distance_Å": 15.44, "neighbours": 6, "spins": "parallel", "J_meV": -0.36}]}, "ground_state": {"method": "r²SCAN+U+rVV10", "program": "dft", "energy_above_hull_meV_per_atom": 47, "magnetic_order": "antiferromagnetic"}, "notes_on_the_results": {"notes": ["An oxide or a halide without a gap is often a false metal, whose couplings can be far from the real crystal's.", "In this calculation it is a metal. The moment on In (0.19 μB) counts as induced, and not as a spin. Induced moments are by Hirshfeld's partitioning.", "All of one atom's couplings add up to: Mn +48.4 meV. In such a sum each counts as positive where it favours this order. The model fades them out between 12 and 24 Å, and each sum is of the faded ones, though the chief couplings are given whole. In the model, parallel spins lie 19 meV per spin above this order, with the structure held.", "In the model this order is stable against every small turn, so no spiral, canting or other order lies lower.", "The magnons are from linear spin-wave theory without anisotropy. The long waves' speed in the slowest direction couldn't be settled. The higher magnons would be broadened by the electrons' spin flips.", "The response is on a k-mesh of 144 points, with a smearing of 0.1 eV.", "A metal's distant couplings converge slowly. In our test on 142 metals of up to 16 atoms, by the force theorem, a k-mesh 1.5 times as fine, with the couplings faded out by 36 Å, changed the mean-field temperature by a median 1%. It changed those stiffnesses and magnon speeds that we would give as values by a median 3%, and one in ten by over 14%, and it reversed the order's stability against small turns in 9 of the metals.", "The remaining notes are on the crystal's structure and ground state.", "The ground state's Fermi level lies about 0.9 eV above a gap of about 1.0 eV, with 2 electrons between them for every 30 atoms, and about 1.0 eV below a gap of about 1.3 eV, with 2 holes between them for every 30 atoms.", "The crystal comes out as a metal with its U, which suits insulators: a U favours moments, and an order of charges or orbitals that would open a gap can be missed."]}, "run_times": {"this_property": ["r²SCAN single point (30 atoms, 36 k-points, spin-polarised, light settings): 17 s on 16 vCPUs (AMD EPYC).", "r²SCAN single point with exchange couplings (30 atoms, 144 k-points, spin-polarised): 10 min on 16 vCPUs (Intel Xeon).", "UppASD, classical Heisenberg Monte Carlo temperature scan with the model's ground state and spin waves (4 spins and 488 couplings per cell, supercells of some thousands of spins): 3.3 min on 2 vCPUs (AMD EPYC).", "Together these used 2.9 vCPU-hours."]}}